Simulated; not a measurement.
{"material": "amorphous AlBO₃ on GaN", "family": "amorphous insulators on GaN and silicon carbide", "design": {"channel": "GaN", "host": "Al", "guest": "B", "share": 0.5, "nitrogen": 0}, "what": "one cell of amorphous AlBO₃", "formula": "Al26B26O78", "method": "Quenched from the melt with the learned potential PET-MAD, which also gave the vibrations, and relaxed with its cell in r²SCAN (our DFT code). The gap with vibrations is from one snapshot, so its difference from the gap at rest is noisy. A gap is at Γ. It passes over one filled level for every 20 anions, and up to as many empty ones that are spread over fewer than ten atoms. The optical permittivity is from r²SCAN in VASP.", "check_against_measurements": {"summary": "Barriers for holes were compared with 18 photoemission values from three groups, mostly of simple oxides on GaN. A change of insulator within one group's values was 0.63 eV off, against 1.03 eV for predicting no change, but among the metal oxides alone it was hardly better than predicting no change. Barriers for electrons failed the same check (1.6 eV off, no better than no change), and oxynitrides, the interface's own dipole and the other properties are unchecked.", "properties": {"barrier for holes": {"bar": "missed, with an error in a change of 0.63 eV, where 0.5 was allowed and predicting no change gives 1.03", "least_change_taken_as_resolved": "0.65 eV"}}, "failed": {"barrier for electrons": "an error in a change of 1.63 eV, against a bar of 0.50 and 1.60 for predicting no change"}}, "known_limit": "Against 12 measured cases on GaN and SiC, ten of this method's conduction edges were within about 0.8 eV, as often high as low. MgO's was about 3 eV too low, and that of an oxide of Al and Ti 1.5 eV too high. So a change in the barrier for electrons between insulators was no better than predicting none.", "caveats": ["By our own rule, a cell is partly crystallised if its cations' strongest Bragg peak is over half a perfect crystal's. Glassy ones have 0.15 to 0.4 of it, and some lie between.", "The hybrid's gaps of these glasses can miss those of real films by about 2 eV either way. Silica's is 9.9 eV against a measured 8.9 (Afanas'ev and Stesmans, 2000), and MgO's barriers on GaN are 2.3 eV for holes and 0.1 for electrons, against a measured 1.2 and 2.8 (Supardan and colleagues, 2019)."], "quench_ps": 14.7, "partly_crystallised": false, "density_g_cm3": 2.352, "optical_permittivity_zz": 2.392, "gap_ev": {"r2scan": 5.184, "hse06": 6.319, "dielectric_dependent_pbe0": 8.767, "dielectric_dependent_pbe0_with_vibrations": 8.455}, "cations": {"Al": {"anions_around": 4.577, "median_bond_angstrom": 1.817}, "B": {"anions_around": 3.038, "median_bond_angstrom": 1.371}}, "largest_force_left_ev_angstrom": 0.057, "structure_from_learned_potential": {"lattice_angstrom": [[11.684, 0.0, 0.0], [0.0, 11.684, 0.0], [0.0, 0.0, 11.684]], "sites_fractional": [["O", 0.1628, 0.8443, 0.9755], ["O", 0.2677, 0.6147, 0.9626], ["Al", 0.5375, 0.0952, 0.8121], ["O", 0.6555, 0.5012, 0.4657], ["O", 0.1857, 0.2365, 0.2898], ["B", 0.1142, 0.4979, 0.5906], ["O", 0.1656, 0.0125, 0.6044], ["O", 0.5712, 0.4367, 0.8871], ["O", 0.2996, 0.3092, 0.1418], ["Al", 0.4946, 0.3717, 0.777], ["O", 0.8905, 0.3635, 0.3048], ["Al", 0.7731, 0.1127, 0.2052], ["O", 0.9775, 0.0305, 0.535], ["Al", 0.8816, 0.4239, 0.1662], ["O", 0.6739, 0.1834, 0.5308], ["Al", 0.9735, 0.1903, 0.0106], ["O", 0.0428, 0.1632, 0.6761], ["B", 0.0648, 0.0708, 0.6087], ["Al", 0.5615, 0.0785, 0.1168], ["O", 0.2579, 0.2605, 0.7344], ["Al", 0.9217, 0.2041, 0.7744], ["Al", 0.3636, 0.5543, 0.2672], ["Al", 0.9702, 0.0189, 0.1656], ["Al", 0.9085, 0.4911, 0.7274], ["O", 0.7338, 0.452, 0.1493], ["O", 0.8363, 0.9686, 0.2182], ["Al", 0.0379, 0.4567, 0.9791], ["O", 0.4648, 0.6932, 0.2101], ["O", 0.4727, 0.1791, 0.0715], ["B", 0.2209, 0.5814, 0.0728], ["Al", 0.412, 0.8331, 0.1808], ["O", 0.3494, 0.8553, 0.526], ["O", 0.5498, 0.8336, 0.4967], ["O", 0.6241, 0.6247, 0.1033], ["O", 0.0045, 0.754, 0.8775], ["O", 0.1626, 0.544, 0.4922], ["O", 0.1509, 0.4934, 0.0728], ["O", 0.9441, 0.5574, 0.1337], ["B", 0.259, 0.6077, 0.4854], ["Al", 0.2033, 0.7381, 0.2819], ["B", 0.6803, 0.4704, 0.8868], ["B", 0.5853, 0.5447, 0.384], ["O", 0.9281, 0.8492, 0.6135], ["B", 0.2559, 0.3187, 0.2562], ["O", 0.3928, 0.8222, 0.9978], ["B", 0.3272, 0.21, 0.8146], ["B", 0.5738, 0.6456, 0.2043], ["O", 0.3252, 0.6304, 0.5748], ["O", 0.822, 0.7626, 0.2212], ["O", 0.2648, 0.0697, 0.1291], ["O", 0.2889, 0.1573, 0.9078], ["O", 0.5659, 0.061, 0.6704], ["O", 0.4153, 0.4809, 0.1449], ["O", 0.172, 0.4077, 0.647], ["Al", 0.6088, 0.1821, 0.3797], ["B", 0.0505, 0.7984, 0.9749], ["O", 0.7523, 0.4426, 0.7936], ["O", 0.851, 0.2714, 0.4862], ["O", 0.3632, 0.3839, 0.972], ["O", 0.1547, 0.8305, 0.4147], ["O", 0.0438, 0.2105, 0.879], ["O", 0.5068, 0.9352, 0.1014], ["B", 0.7931, 0.8625, 0.2656], ["O", 0.8698, 0.658, 0.7495], ["B", 0.8353, 0.289, 0.37], ["Al", 0.2284, 0.948, 0.4877], ["B", 0.4412, 0.8516, 0.4539], ["O", 0.6269, 0.6166, 0.3041], ["B", 0.3677, 0.3974, 0.0867], ["B", 0.9451, 0.66, 0.8407], ["O", 0.7977, 0.6442, 0.518], ["Al", 0.5915, 0.9431, 0.3696], ["O", 0.2892, 0.6478, 0.3737], ["O", 0.3602, 0.3569, 0.5666], ["O", 0.2796, 0.0403, 0.3895], ["O", 0.4988, 0.2733, 0.3729], ["O", 0.2967, 0.408, 0.3218], ["O", 0.9583, 0.3475, 0.0502], ["O", 0.5057, 0.7615, 0.6817], ["O", 0.7041, 0.1089, 0.0651], ["B", 0.4645, 0.9139, 0.9865], ["O", 0.5561, 0.054, 0.4654], ["Al", 0.3292, 0.1807, 0.0492], ["Al", 0.9441, 0.6973, 0.1756], ["Al", 0.826, 0.7438, 0.6276], ["B", 0.5872, 0.8023, 0.6138], ["O", 0.6965, 0.815, 0.6391], ["O", 0.5982, 0.382, 0.6673], ["O", 0.49, 0.9803, 0.8983], ["O", 0.2622, 0.8496, 0.1929], ["O", 0.9508, 0.867, 0.4143], ["Al", 0.3619, 0.7499, 0.6524], ["B", 0.9512, 0.9174, 0.526], ["O", 0.6155, 0.0674, 0.2606], ["Al", 0.2804, 0.7642, 0.9138], ["O", 0.3566, 0.4411, 0.7541], ["O", 0.2822, 0.7682, 0.7712], ["Al", 0.1681, 0.9532, 0.0984], ["O", 0.0939, 0.9905, 0.2412], ["O", 0.0446, 0.0365, 0.0367], ["O", 0.4719, 0.5107, 0.3808], ["Al", 0.2791, 0.4718, 0.885], ["B", 0.5984, 0.0949, 0.5689], ["O", 0.9089, 0.1564, 0.1536], ["Al", 0.4093, 0.3729, 0.4286], ["O", 0.0479, 0.7317, 0.2883], ["O", 0.9568, 0.351, 0.7496], ["B", 0.7488, 0.5431, 0.5231], ["O", 0.1431, 0.4153, 0.871], ["O", 0.9996, 0.7995, 0.0779], ["B", 0.6969, 0.5343, 0.0789], ["O", 0.4465, 0.2216, 0.7943], ["B", 0.7344, 0.1443, 0.951], ["O", 0.0151, 0.5353, 0.6293], ["B", 0.7868, 0.2147, 0.568], ["O", 0.7334, 0.5342, 0.9662], ["Al", 0.1064, 0.3027, 0.768], ["O", 0.8094, 0.1883, 0.6753], ["O", 0.7844, 0.465, 0.6105], ["B", 0.0443, 0.8142, 0.3762], ["Al", 0.2079, 0.0897, 0.2751], ["O", 0.25, 0.6325, 0.1739], ["O", 0.7145, 0.8741, 0.3474], ["O", 0.7502, 0.2149, 0.3185], ["B", 0.2921, 0.3727, 0.6602], ["O", 0.4518, 0.8812, 0.3369], ["O", 0.6518, 0.1573, 0.876], ["O", 0.9653, 0.5506, 0.8784], ["O", 0.8459, 0.1623, 0.9204], ["B", 0.7019, 0.4219, 0.687]]}, "structure_after_r2scan": {"lattice_angstrom": [[12.053, 0.044, 0.051], [0.044, 11.34, 0.093], [0.051, 0.093, 11.521]], "sites_fractional": [["O", 0.1597, 0.8442, 0.9771], ["O", 0.2644, 0.6159, 0.9609], ["Al", 0.5402, 0.1035, 0.8139], ["O", 0.6556, 0.5043, 0.4664], ["O", 0.1829, 0.2445, 0.2926], ["B", 0.1103, 0.5007, 0.5868], ["O", 0.1727, 0.009, 0.6136], ["O", 0.5667, 0.4472, 0.8897], ["O", 0.3047, 0.3093, 0.1454], ["Al", 0.4893, 0.3839, 0.7795], ["O", 0.8954, 0.3587, 0.3018], ["Al", 0.7722, 0.1051, 0.202], ["O", 0.0008, 0.0286, 0.5224], ["Al", 0.8829, 0.4218, 0.1624], ["O", 0.6776, 0.189, 0.5346], ["Al", 0.971, 0.1852, 0.007], ["O", 0.0482, 0.1684, 0.6672], ["B", 0.0762, 0.0714, 0.6063], ["Al", 0.5641, 0.0795, 0.1143], ["O", 0.2577, 0.2613, 0.7362], ["Al", 0.9248, 0.1992, 0.7695], ["Al", 0.3708, 0.5558, 0.2661], ["Al", 0.9689, 0.011, 0.167], ["Al", 0.9065, 0.4939, 0.7239], ["O", 0.7413, 0.4646, 0.1608], ["O", 0.8381, 0.9586, 0.2214], ["Al", 0.0356, 0.4625, 0.9844], ["O", 0.4615, 0.6942, 0.208], ["O", 0.4709, 0.1781, 0.07], ["B", 0.2209, 0.58, 0.0732], ["Al", 0.4067, 0.8384, 0.1815], ["O", 0.3508, 0.8525, 0.5256], ["O", 0.5452, 0.8267, 0.4958], ["O", 0.6227, 0.6325, 0.1023], ["O", 0.0027, 0.7621, 0.8749], ["O", 0.157, 0.5489, 0.4857], ["O", 0.1513, 0.4917, 0.0747], ["O", 0.9529, 0.5537, 0.1209], ["B", 0.2557, 0.6055, 0.4845], ["Al", 0.2054, 0.7351, 0.2835], ["B", 0.6748, 0.4732, 0.8895], ["B", 0.5847, 0.5491, 0.386], ["O", 0.9034, 0.8712, 0.616], ["B", 0.2589, 0.3216, 0.2594], ["O", 0.385, 0.8303, 0.9988], ["B", 0.3289, 0.2092, 0.8143], ["B", 0.5705, 0.6521, 0.2037], ["O", 0.3142, 0.6225, 0.5794], ["O", 0.8305, 0.7465, 0.2307], ["O", 0.2588, 0.0734, 0.1313], ["O", 0.2935, 0.1502, 0.9081], ["O", 0.5692, 0.0617, 0.6732], ["O", 0.424, 0.4798, 0.1438], ["O", 0.1703, 0.4109, 0.6461], ["Al", 0.616, 0.1828, 0.379], ["B", 0.0487, 0.8038, 0.9736], ["O", 0.7459, 0.4406, 0.7973], ["O", 0.8541, 0.2644, 0.4843], ["O", 0.3611, 0.3845, 0.9709], ["O", 0.1547, 0.8253, 0.4199], ["O", 0.0412, 0.2016, 0.8736], ["O", 0.5061, 0.9342, 0.1013], ["B", 0.7949, 0.8497, 0.2691], ["O", 0.8693, 0.6646, 0.7472], ["B", 0.8385, 0.2836, 0.3672], ["Al", 0.2286, 0.9443, 0.4918], ["B", 0.4403, 0.8503, 0.4528], ["O", 0.6222, 0.6271, 0.3056], ["B", 0.3731, 0.3973, 0.0871], ["B", 0.9446, 0.6663, 0.8374], ["O", 0.7955, 0.6497, 0.5159], ["Al", 0.5936, 0.9354, 0.369], ["O", 0.2946, 0.6483, 0.375], ["O", 0.3568, 0.3561, 0.5663], ["O", 0.275, 0.0402, 0.3903], ["O", 0.5052, 0.2725, 0.3746], ["O", 0.3048, 0.4095, 0.3249], ["O", 0.9572, 0.344, 0.0465], ["O", 0.5007, 0.7397, 0.6788], ["O", 0.7033, 0.1072, 0.0613], ["B", 0.464, 0.9161, 0.986], ["O", 0.5711, 0.0509, 0.4666], ["Al", 0.3309, 0.1807, 0.0499], ["Al", 0.952, 0.6933, 0.1765], ["Al", 0.8154, 0.7521, 0.6268], ["B", 0.5796, 0.7908, 0.6147], ["O", 0.6836, 0.8098, 0.6438], ["O", 0.5942, 0.3915, 0.6702], ["O", 0.496, 0.9809, 0.896], ["O", 0.2609, 0.8517, 0.1953], ["O", 0.955, 0.8548, 0.4199], ["Al", 0.3603, 0.7425, 0.6524], ["B", 0.9527, 0.9206, 0.5244], ["O", 0.6194, 0.0648, 0.2579], ["Al", 0.278, 0.7697, 0.9138], ["O", 0.3508, 0.4473, 0.7538], ["O", 0.2838, 0.777, 0.7696], ["Al", 0.1661, 0.9556, 0.0999], ["O", 0.0909, 0.9907, 0.2445], ["O", 0.0447, 0.0363, 0.038], ["O", 0.4757, 0.5128, 0.3833], ["Al", 0.2711, 0.4701, 0.8851], ["B", 0.6057, 0.0955, 0.5717], ["O", 0.9034, 0.1498, 0.1502], ["Al", 0.4144, 0.3716, 0.431], ["O", 0.0549, 0.7268, 0.2876], ["O", 0.9545, 0.3509, 0.747], ["B", 0.7466, 0.5465, 0.5222], ["O", 0.1384, 0.4138, 0.8733], ["O", 0.9967, 0.8051, 0.0781], ["B", 0.6985, 0.5416, 0.0839], ["O", 0.4447, 0.2277, 0.7947], ["B", 0.7355, 0.1459, 0.9458], ["O", 0.0122, 0.5381, 0.6241], ["B", 0.7904, 0.2083, 0.5677], ["O", 0.7312, 0.5329, 0.9694], ["Al", 0.1037, 0.3014, 0.7651], ["O", 0.8174, 0.1713, 0.6726], ["O", 0.7808, 0.4656, 0.6119], ["B", 0.0488, 0.8073, 0.38], ["Al", 0.2004, 0.0927, 0.2783], ["O", 0.2538, 0.6291, 0.1742], ["O", 0.7122, 0.8624, 0.3457], ["O", 0.7531, 0.2119, 0.3166], ["B", 0.289, 0.3739, 0.6601], ["O", 0.4525, 0.8854, 0.3355], ["O", 0.6539, 0.1675, 0.8725], ["O", 0.9649, 0.5535, 0.8754], ["O", 0.845, 0.1589, 0.9167], ["B", 0.6971, 0.4249, 0.6901]]}, "run_times": ["r²SCAN and HSE06 on the channel's crystal in our DFT code (4 atoms): 11 s on 16 vCPUs (Intel Xeon).", "melt, quench and vibrations of the glass with PET-MAD, 6 runs (130 atoms): 977 to 2,703 s each on 4 vCPUs (AMD EPYC, Intel Xeon).", "r²SCAN relaxation of the glass in our DFT code, 6 runs (130 atoms): 220 to 573 s each on 16 vCPUs (AMD EPYC, Intel Xeon).", "levels of the glass in our DFT code, once with HSE06 and twice with dielectric-dependent PBE0, 6 runs (130 atoms): 246 to 554 s each on 16 vCPUs (AMD EPYC, Intel Xeon).", "melt and quench of the insulator on the channel with PET-MAD, 10 runs (312 atoms): 1,243 to 1,884 s each on 16 vCPUs (AMD EPYC).", "r²SCAN relaxation of the stack in our DFT code, 10 runs (402 atoms): 347 to 809 s each on 16 vCPUs (AMD EPYC, Intel Xeon)."]}